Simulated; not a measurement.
{"formula": "Sc2CoRu5B2", "space_group": "P4/mbm", "property": "orbital make-up of the electronic states", "method": {"name": "r²SCAN, with Löwdin's projections of the states", "program": "our DFT code", "known_error": "In our tests on 61 crystals, our DFT code and VASP agreed within 0.05 eV on a centre and 1 point on a share nine times in ten, but another choice of orbitals often changes a share by 10 to 60% of itself, and typically moves a centre by 0.1 eV, or by 0.3 for an early metal's d and 0.7 for a metal's p."}, "notes": ["Our DFT code projects the states on free atoms' orbitals, made orthogonal by Löwdin's method, and our own script averages over energy, so counts and shares are approximate.", "A shell's centre is the mean energy of the middle 80% of its filled states, over all its element's atoms, and its marks are the means around their 10% and 90% points. Its count includes its share of the bonds, so a formally empty shell has one too.", "Energies are from the Fermi level, and states are counted down to −12 eV, or −17 for Sc 3d and B 2p. A shell may have gaps between its marks, so its centre is a mean and needn't be a level. Weight in a distant band can pull a mark far out, and the centre too.", "Densities of states are of both spins, and are converged to about 5%, except beside narrow peaks and in dips. Those at the Fermi level are averaged over about 0.1 eV, so beside a steep edge they take in its tail.", "The rest of the states lies in shells that aren't named, such as most elements' outer s, or in no orbital, as between the atoms. Most metals' empty p shells aren't projected on, so their neighbours' counts and shares take in part of that weight.", "The d shell of Sc is wide enough to take in part of the neighbours' states, so its weight in the filled states and at the Fermi level can be too high.", "The remaining notes are on the crystal's structure and ground state.", "r²SCAN puts the magnetic metals Cr, Fe and Co too low in energy beside many of their compounds, so one that has been made can seem unstable, most of all where that element is among its competing phases.", "r²SCAN can give a metal moments that are too large, or that the real one lacks, and can choose the wrong order."], "caution": "The crystal's structure or ground state is in some doubt; see the notes after the results.", "values": {"filled_shells": {"Sc 3d": {"electrons_per_atom": 1.8, "centre_eV": -2.29, "lower_mark_eV": -5.2, "upper_mark_eV": -0.5}, "Co 3d": {"electrons_per_atom": 7.5, "centre_eV": -3.4, "lower_mark_eV": -5.0, "upper_mark_eV": -1.4}, "Ru 4d": {"electrons_per_atom": 7.3, "centre_eV": -2.54, "lower_mark_eV": -5.1, "upper_mark_eV": -0.6}, "B 2p": {"electrons_per_atom": 2.4, "centre_eV": -3.97, "lower_mark_eV": -5.8, "upper_mark_eV": -1.2}}, "states_at_the_fermi_level_per_eV_per_atom": 0.7, "mean_states_per_eV_per_atom_in_ranges_from_the_fermi_level": {"−1.5 to 0 eV": 0.99, "−0.3 to 0 eV": 0.85, "0 to 0.3 eV": 0.62, "0 to 1.5 eV": 0.59}, "shares_at_the_fermi_level_percent": {"Ru 4d": 70, "Sc 3d": 8, "Co 3d": 6, "B 2p": 6, "the rest": 9}, "states_at_the_fermi_level_per_eV_per_atom_of_its_element": {"Sc 3d": 0.29, "Co 3d": 0.44, "Ru 4d": 0.98, "B 2p": 0.21}}, "structure": {"cell": {"a": 9.247, "c": 3.007}, "sites": [["Sc", "4g", 0.1735, 0.6735, 0], ["Co", "2a", 0, 0, 0], ["Ru", "2c", 0, 0.5, 0.5], ["Ru", "8j", 0.0724, 0.2121, 0.5], ["B", "4g", 0.375, 0.875, 0]], "relaxed_in": "r²SCAN", "starting_structure": "a calculated one from the Alexandria database"}, "ground_state": {"method": "r²SCAN", "program": "our DFT code", "energy_above_hull_meV_per_atom": 17, "magnetic_order": "antiferromagnetic", "kind_of_order_is_decided_in_this_method": false}, "notes_on_the_results": {"notes": ["Within 1.5 eV of the Fermi level the density of states, per eV and atom and averaged over about 0.1 eV, is highest (1.38) at the lower end of that range. Within 1.5 eV of the Fermi level it is lowest (0.37) at the upper end of that range.", "The remaining notes are on the crystal's structure and ground state.", "The magnetic order is undecided, since the lowest states are too close to rank with confidence."]}, "run_times": {"this_property": ["Our DFT code, r²SCAN single point with density of states (20 atoms, 192 k-points, 1,078-point k-mesh for the density of states, spin-polarised): 60 s on 16 vCPUs (AMD EPYC)."]}}